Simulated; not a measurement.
{"formula": "Na2TlBiCl6", "space_group": "R3", "property": "effective masses", "method": {"name": "r²SCAN+rVV10 without spin–orbit coupling or phonons, as the bare bands' conductivity masses, averaged over each edge's carriers at 300 K", "program": "The DFT code and BoltzTraP2 26.3.1"}, "notes": ["A carrier's mass is the harmonic mean over directions.", "The distance to the next band is the least at one k-point, among the states within 0.1 eV of the edge.", "Spin–orbit coupling on its heavy atoms can change the masses markedly.", "Coordinates of k are in the reciprocal axes of the conventional cell.", "The remaining notes are on the crystal's structure and ground state.", "Without spin–orbit coupling, the gap in r²SCAN+rVV10 of a compound of Pb, Bi or Po can be far wider than the real one, as it is in PbTe and Bi₂Te₃.", "With spin–orbit coupling a gap in r²SCAN+rVV10 is usually too narrow, so it needn't be nearer the real one than the gap without."], "caution": "Some of these results are doubtful; see the notes after them.", "structure": {"cell": {"a": 7.154, "c": 19.075}, "sites": [["Na", "3a", 0, 0, 0], ["Na", "3a", 0, 0, 0.4821], ["Tl", "3a", 0, 0, 0.2034], ["Bi", "3a", 0, 0, 0.6797], ["Cl", "9b", 0.0109, 0.3449, 0.749], ["Cl", "9b", 0.0202, 0.5981, 0.254]], "relaxed_in": "r²SCAN+rVV10", "starting_structure": "a calculated one from the Alexandria database"}, "values": {"electron_mass_mₑ": 3.1, "electron_masses_by_direction_mₑ": {"in the ab plane": 2.8, "along c": 3.9}, "electron_density_of_states_mass_mₑ": 12, "effective_density_of_conduction_states_at_300_K_per_cm3": 1e+21, "conduction_bottom_at": "near k = (0.11, 0.33, 0.44)", "distance_to_the_next_conduction_band_eV": 0.02, "hole_mass_mₑ": 1.9, "hole_masses_by_direction_mₑ": {"in the ab plane": 1.7, "along c": 2.5}, "hole_density_of_states_mass_mₑ": 1.8, "effective_density_of_valence_states_at_300_K_per_cm3": 5.9e+19, "valence_top_at": "Γ", "distance_to_the_next_valence_band_eV": 0.52}, "ground_state": {"method": "r²SCAN+rVV10", "program": "dft", "energy_above_hull_meV_per_atom": 28, "magnetic_order": "none"}, "notes_on_the_results": {"on_the_method": {"known_error": "We have no test on bands as narrow as its electrons', whose masses depend strongly on the functional, and whose real carriers often hop as small polarons."}}, "run_times": {"this_property": ["r²SCAN+rVV10 single point with band energies, 2 runs (10 atoms, 50 k-points): 11 s (bands at 1 k-point) and 23 s (bands at 40 k-points) on 4 vCPUs (Intel Xeon).", "r²SCAN+rVV10 single point with band energies, 4 runs (10 atoms, 50 k-points): from 9 s (bands at 270 k-points) to 22 s (bands at 279 k-points) on 16 vCPUs, summing to 60 s.", "BoltzTraP2, band interpolation and Boltzmann transport (10 atoms, 5 bands, 549 irreducible k-points): 5 s on 4 vCPUs (AMD EPYC).", "Together these used 19 vCPU-minutes."]}}